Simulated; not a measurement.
{"formula": "Tl3ScF6", "space_group": "Fm-3m", "property": "relaxed structure and formation energy", "method": {"name": "r²SCAN", "program": "our DFT code", "known_error": "On oxides and halides in our tests, it missed measured formation enthalpies by 0.07 eV per atom and volumes by 1% on average. Its competing phases and elements may have used one too. Put on one zero, their energies agreed within 0.13 meV per atom in nine of ten, but about one magnetic run in fifty ended in another state."}, "notes": ["A learned potential took the relaxation's first steps, and DFT finished it. No distortion of lower symmetry was looked for, except any that an order of spins or orbitals brings, so the crystal may be unstable against one.", "The values with spin–orbit coupling rest on a further run, with no atom moved. All the others leave it out. In our tests on six compounds, our DFT code and VASP differed by 0.01 eV per atom on average in the coupling's effect on the formation energy.", "The hull is built from a list of measured and predicted phases of these elements, in the same method. Most of those were relaxed by a learned potential and then loosely by DFT, which in a few left the potential's cell as it was.", "In our tests the cohesive energies of 22 transition metals missed by 0.4 eV per atom on average, and a compound carries its elements' errors in proportion.", "Without spin–orbit coupling, which lowers free atoms of Tl, Pb, Bi and Po, the cohesive energy is too high.", "A label such as Tl1 counts that element's sites, in the structure's order.", "The relaxed crystal is itself among the listed phases, one from the Materials Project.", "The gap of a halide in r²SCAN is typically 25 to 35% too narrow, by our tests.", "With spin–orbit coupling a gap in r²SCAN is usually too narrow, so it needn't be nearer the real one than the gap without."], "values": {"formation_energy_eV_per_atom": -2.82, "energy_above_hull_meV_per_atom": 51, "cohesive_energy_eV_per_atom": 4.38, "band_gap_eV": 3.32, "gap_is_direct": false, "least_direct_gap_eV": 3.7, "density_g_per_cm3": 6.57, "volume_Å3_per_atom": 19.52, "magnetic_order": "none", "formation_energy_with_spin_orbit_eV_per_atom": -2.76, "band_gap_with_spin_orbit_eV": 3.03, "least_direct_gap_with_spin_orbit_eV": 3.41, "dimensions_of_bonding": 3, "is_polar": false, "nearest_neighbours_Å": {"Sc–F": 2.01, "Tl–F": 2.6}, "neighbours": {"Tl1": "6 F at 2.60 Å [TlF₆ octahedron]", "Tl2": "12 F at 3.27 Å [TlF₁₂ cuboctahedron]", "Sc": "6 F at 2.01 Å [ScF₆ octahedron]", "F": "1 Sc at 2.01 Å and 5 Tl (1 at 2.60 and 4 at 3.27 Å)"}, "shortest_distances_of_other_pairs_Å": {"Tl–Tl": 3.99, "Tl–Sc": 3.99}, "lowest_mixture_of_other_formulas": [{"formula": "Tl2ScF5", "space_group": "C2/c", "share_of_atoms": 0.8, "formation_energy_eV_per_atom": -3.112, "structure_is_from": "Alexandria"}, {"formula": "TlF", "space_group": "Pbcm", "share_of_atoms": 0.2, "formation_energy_eV_per_atom": -1.882, "structure_is_from": "the Materials Project"}], "energy_above_that_mixture_meV_per_atom": 45}, "structure": {"cell": {"a": 9.208}, "sites": [["Tl", "4a", 0, 0, 0], ["Tl", "8c", 0.25, 0.25, 0.25], ["Sc", "4b", 0.5, 0.5, 0.5], ["F", "24e", 0.282, 0, 0]], "relaxed_in": "r²SCAN", "before_relaxation": {"source": "a calculated one from the Materials Cloud three-dimensional crystals database, as copied in the data set Massive Atomic Diversity", "space_group": "Fm-3m", "cell": {"a": 9.166}, "sites": [["Tl", "4a", 0, 0, 0], ["Tl", "8c", 0.25, 0.25, 0.25], ["Sc", "4b", 0.5, 0.5, 0.5], ["F", "24e", 0.2813, 0, 0]]}}, "notes_on_the_results": {"notes": ["Through its 6 F, Tl1 shares faces with 8 Tl, and corners with 6 Sc. Through its 12 F, Tl2 shares faces with 10 Tl and 4 Sc, and corners with 12 Tl. Through its 6 F, Sc shares faces with 8 Tl, and corners with 6 Tl.", "The formation energy is relative to hcp Tl, hcp Sc (ferromagnetic in r²SCAN, unlike the real metal; the moments lower that metal by about 40 meV per Sc atom) and F₂ molecules.", "The crystal lies 51 meV per atom above another structure of this formula, one from our own calculations in space group C2/c. That structure has a formation energy of −2.872 eV per atom and 18.8 Å³ per atom, and is listed with 20 atoms in its primitive cell. On its own mesh of k-points, that structure's gap is 4.3 eV in r²SCAN.", "No moments survive from a start with parallel spins.", "The band gap is indirect, from L to W. The least direct gap lies at W."]}, "run_times": {"relaxation_and_ground_state": ["Our DFT code, r²SCAN single point, 2 runs (10 atoms): 5 s (3×3×3 k-mesh) and 8 s (4×4×4 k-mesh, spin-polarised) on 4 vCPUs (AMD EPYC).", "Our DFT code, r²SCAN relaxation, 2 runs (10 atoms): 8 s (4×4×4 k-mesh, 5 steps) and 8 s (6×6×6 k-mesh, 2 steps) on 4 vCPUs (AMD EPYC).", "Our DFT code, r²SCAN single point with band energies, 2 runs (10 atoms, 4×4×4 k-mesh): 8 s (bands at 33 k-points) and 10 s (bands at 24 k-points) on 4 vCPUs (AMD EPYC).", "Our DFT code, r²SCAN+SOC single point with band energies (10 atoms, 3×3×3 k-mesh, bands at 10 k-points): 13 s on 4 vCPUs (AMD EPYC).", "Our DFT code, r²SCAN+SOC single point with band energies (10 atoms, 3×3×3 k-mesh, with a search for the band edges over many further k-points): 5 s on 16 vCPUs (AMD EPYC).", "Together these used 5.3 vCPU-minutes."]}}